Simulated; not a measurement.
{"material": "amorphous GeO₂ on 4H-SiC", "family": "amorphous insulators on GaN and silicon carbide", "design": {"channel": "4H-SiC", "host": "Ge", "guest": null, "share": 0.3, "nitrogen": 0}, "what": "one cell of amorphous GeO₂", "formula": "Ge38O76", "method": "Quenched from the melt with the learned potential PET-MAD, which also gave the vibrations, and relaxed with its cell in r²SCAN (our DFT code). The gap with vibrations is from one snapshot, so its difference from the gap at rest is noisy. A gap is at Γ. It passes over one filled level for every 20 anions, and up to as many empty ones that are spread over fewer than ten atoms. The optical permittivity is from r²SCAN in VASP.", "check_against_measurements": {"summary": "Barriers for holes were compared with 18 photoemission values from three groups, mostly of simple oxides on GaN. A change of insulator within one group's values was 0.63 eV off, against 1.03 eV for predicting no change, but among the metal oxides alone it was hardly better than predicting no change. Barriers for electrons failed the same check (1.6 eV off, no better than no change), and oxynitrides, the interface's own dipole and the other properties are unchecked.", "properties": {"barrier for holes": {"bar": "missed, with an error in a change of 0.63 eV, where 0.5 was allowed and predicting no change gives 1.03", "least_change_taken_as_resolved": "0.65 eV"}}, "failed": {"barrier for electrons": "an error in a change of 1.63 eV, against a bar of 0.50 and 1.60 for predicting no change"}}, "known_limit": "Against 12 measured cases on GaN and SiC, ten of this method's conduction edges were within about 0.8 eV, as often high as low. MgO's was about 3 eV too low, and that of an oxide of Al and Ti 1.5 eV too high. So a change in the barrier for electrons between insulators was no better than predicting none.", "caveats": ["By our own rule, a cell is partly crystallised if its cations' strongest Bragg peak is over half a perfect crystal's. Glassy ones have 0.15 to 0.4 of it, and some lie between.", "The hybrid's gaps of these glasses can miss those of real films by about 2 eV either way. Silica's is 9.9 eV against a measured 8.9 (Afanas'ev and Stesmans, 2000), and MgO's barriers on GaN are 2.3 eV for holes and 0.1 for electrons, against a measured 1.2 and 2.8 (Supardan and colleagues, 2019)."], "quench_ps": 15.0, "partly_crystallised": false, "density_g_cm3": 3.577, "optical_permittivity_zz": 2.548, "gap_ev": {"r2scan": 3.671, "hse06": 4.848, "dielectric_dependent_pbe0": 7.114, "dielectric_dependent_pbe0_with_vibrations": 6.892}, "cations": {"Ge": {"anions_around": 4.158, "median_bond_angstrom": 1.75}}, "largest_force_left_ev_angstrom": 0.036, "structure_from_learned_potential": {"lattice_angstrom": [[12.307, 0.0, 0.0], [0.0, 12.307, 0.0], [0.0, 0.0, 12.307]], "sites_fractional": [["O", 0.1929, 0.6773, 0.9727], ["O", 0.7146, 0.1412, 0.663], ["O", 0.0926, 0.4231, 0.3802], ["Ge", 0.8892, 0.4508, 0.2474], ["Ge", 0.7764, 0.9022, 0.7051], ["O", 0.5462, 0.4497, 0.4147], ["O", 0.0156, 0.4867, 0.0454], ["Ge", 0.9634, 0.0895, 0.2917], ["Ge", 0.2492, 0.2203, 0.5188], ["O", 0.0037, 0.2411, 0.4246], ["Ge", 0.8494, 0.3218, 0.8224], ["O", 0.3411, 0.8748, 0.1453], ["O", 0.2281, 0.4472, 0.9456], ["Ge", 0.0665, 0.3613, 0.095], ["Ge", 0.6011, 0.0833, 0.7268], ["Ge", 0.7183, 0.2761, 0.6176], ["Ge", 0.5569, 0.902, 0.5435], ["O", 0.7081, 0.2758, 0.466], ["Ge", 0.4785, 0.573, 0.0898], ["O", 0.4796, 0.1234, 0.6626], ["O", 0.648, 0.5864, 0.5698], ["O", 0.2752, 0.6021, 0.7727], ["Ge", 0.2904, 0.3386, 0.8739], ["Ge", 0.5512, 0.3117, 0.1405], ["O", 0.1349, 0.9016, 0.2674], ["O", 0.7278, 0.967, 0.8266], ["O", 0.0351, 0.2605, 0.0002], ["Ge", 0.5874, 0.3176, 0.3929], ["O", 0.9776, 0.2737, 0.7772], ["Ge", 0.8758, 0.505, 0.0166], ["O", 0.8036, 0.4587, 0.1326], ["O", 0.9773, 0.3437, 0.2121], ["O", 0.6285, 0.3046, 0.2597], ["O", 0.4133, 0.8802, 0.5533], ["O", 0.6066, 0.6254, 0.064], ["Ge", 0.3852, 0.1642, 0.0429], ["Ge", 0.8532, 0.269, 0.4091], ["O", 0.389, 0.2717, 0.9502], ["O", 0.0025, 0.0714, 0.6141], ["O", 0.0158, 0.8389, 0.5519], ["O", 0.1975, 0.2403, 0.8338], ["O", 0.6121, 0.9461, 0.6727], ["O", 0.7415, 0.7633, 0.7027], ["Ge", 0.7658, 0.9396, 0.9633], ["O", 0.4046, 0.6359, 0.1925], ["O", 0.1792, 0.3439, 0.1786], ["O", 0.9673, 0.0092, 0.4084], ["O", 0.9173, 0.9166, 0.7367], ["O", 0.9299, 0.7823, 0.3561], ["O", 0.5842, 0.1391, 0.8555], ["Ge", 0.3136, 0.5029, 0.6749], ["Ge", 0.2747, 0.8825, 0.2705], ["O", 0.3307, 0.9903, 0.3419], ["O", 0.805, 0.9439, 0.5682], ["O", 0.6974, 0.8265, 0.0117], ["O", 0.8324, 0.6386, 0.9975], ["O", 0.1356, 0.2491, 0.6022], ["O", 0.5811, 0.3273, 0.6275], ["O", 0.9824, 0.7686, 0.1391], ["Ge", 0.0076, 0.2035, 0.5663], ["Ge", 0.1193, 0.2936, 0.3088], ["O", 0.2628, 0.0897, 0.0589], ["Ge", 0.6817, 0.1682, 0.9558], ["O", 0.2362, 0.252, 0.3834], ["O", 0.7648, 0.7131, 0.2054], ["O", 0.4464, 0.2177, 0.1588], ["O", 0.4917, 0.4374, 0.1249], ["O", 0.8485, 0.4412, 0.8956], ["O", 0.0792, 0.1621, 0.2526], ["O", 0.055, 0.0685, 0.8632], ["O", 0.4545, 0.0401, 0.0097], ["O", 0.6419, 0.7988, 0.4996], ["Ge", 0.9025, 0.7093, 0.2396], ["Ge", 0.0657, 0.208, 0.8716], ["Ge", 0.9926, 0.942, 0.8522], ["Ge", 0.9451, 0.9623, 0.5396], ["O", 0.2044, 0.4842, 0.5852], ["O", 0.4305, 0.5425, 0.6077], ["Ge", 0.3346, 0.9633, 0.0344], ["Ge", 0.2784, 0.5798, 0.9139], ["O", 0.0899, 0.8394, 0.8371], ["Ge", 0.5251, 0.5575, 0.505], ["O", 0.5319, 0.0134, 0.4565], ["Ge", 0.9736, 0.7246, 0.4789], ["O", 0.948, 0.5773, 0.2662], ["O", 0.2988, 0.0876, 0.5388], ["O", 0.9467, 0.996, 0.1834], ["Ge", 0.3861, 0.9981, 0.4707], ["O", 0.8035, 0.2095, 0.8953], ["O", 0.41, 0.59, 0.9664], ["Ge", 0.3685, 0.6458, 0.3293], ["O", 0.4924, 0.2261, 0.4433], ["O", 0.2855, 0.5417, 0.3773], ["O", 0.3566, 0.3989, 0.765], ["O", 0.8348, 0.405, 0.3685], ["O", 0.3464, 0.3013, 0.5845], ["O", 0.9068, 0.9226, 0.9657], ["O", 0.6362, 0.2773, 0.0325], ["Ge", 0.1795, 0.815, 0.9428], ["O", 0.7716, 0.3657, 0.7135], ["O", 0.87, 0.2563, 0.5607], ["O", 0.3054, 0.8798, 0.9229], ["Ge", 0.0439, 0.8956, 0.1585], ["Ge", 0.4747, 0.2432, 0.5861], ["Ge", 0.7245, 0.7001, 0.0692], ["O", 0.1285, 0.9032, 0.0443], ["O", 0.7178, 0.054, 0.0324], ["O", 0.4827, 0.6573, 0.4133], ["Ge", 0.7244, 0.7056, 0.5731], ["O", 0.0821, 0.6357, 0.4701], ["O", 0.8528, 0.6644, 0.528], ["O", 0.8412, 0.1674, 0.3097], ["O", 0.2931, 0.7638, 0.3437], ["Ge", 0.1651, 0.5214, 0.4514]]}, "structure_after_r2scan": {"lattice_angstrom": [[12.31, 0.235, 0.037], [0.235, 12.193, 0.042], [0.037, 0.042, 12.301]], "sites_fractional": [["O", 0.1867, 0.6781, 0.9735], ["O", 0.722, 0.1371, 0.6719], ["O", 0.0996, 0.428, 0.3785], ["Ge", 0.8852, 0.4553, 0.25], ["Ge", 0.7725, 0.9068, 0.688], ["O", 0.5487, 0.4467, 0.4213], ["O", 0.0126, 0.4906, 0.0439], ["Ge", 0.9706, 0.0946, 0.2907], ["Ge", 0.256, 0.2213, 0.5179], ["O", 0.0093, 0.2486, 0.4262], ["Ge", 0.8491, 0.3248, 0.8249], ["O", 0.3354, 0.8696, 0.1401], ["O", 0.2206, 0.4454, 0.946], ["Ge", 0.0676, 0.3648, 0.0959], ["Ge", 0.6099, 0.0775, 0.7373], ["Ge", 0.7206, 0.2719, 0.6231], ["Ge", 0.5659, 0.8984, 0.528], ["O", 0.7129, 0.2746, 0.4719], ["Ge", 0.4769, 0.5709, 0.0945], ["O", 0.4871, 0.115, 0.669], ["O", 0.6532, 0.5824, 0.5764], ["O", 0.2759, 0.6005, 0.7761], ["Ge", 0.2861, 0.3337, 0.8769], ["Ge", 0.5494, 0.3082, 0.1465], ["O", 0.1311, 0.8897, 0.2644], ["O", 0.7083, 0.9685, 0.8175], ["O", 0.0322, 0.2619, 0.0057], ["Ge", 0.5899, 0.312, 0.3989], ["O", 0.9797, 0.277, 0.7821], ["Ge", 0.872, 0.5078, 0.0174], ["O", 0.8012, 0.4618, 0.1343], ["O", 0.981, 0.3502, 0.2157], ["O", 0.6275, 0.2971, 0.2646], ["O", 0.4238, 0.8782, 0.5455], ["O", 0.6038, 0.6194, 0.0599], ["Ge", 0.3863, 0.1581, 0.0445], ["Ge", 0.8571, 0.2728, 0.4148], ["O", 0.3866, 0.2717, 0.9576], ["O", 0.015, 0.0671, 0.6096], ["O", 0.0154, 0.8334, 0.5523], ["O", 0.1978, 0.2317, 0.8426], ["O", 0.623, 0.9467, 0.6529], ["O", 0.7542, 0.764, 0.6948], ["Ge", 0.7475, 0.9412, 0.9569], ["O", 0.4145, 0.6445, 0.1993], ["O", 0.1821, 0.3455, 0.1766], ["O", 0.9857, 0.0101, 0.4048], ["O", 0.9056, 0.9351, 0.7328], ["O", 0.9173, 0.7879, 0.3584], ["O", 0.5841, 0.1551, 0.8563], ["Ge", 0.3155, 0.5003, 0.6774], ["Ge", 0.2719, 0.8803, 0.2672], ["O", 0.3215, 0.9918, 0.3362], ["O", 0.8116, 0.9482, 0.5529], ["O", 0.6802, 0.8279, 0.0037], ["O", 0.8271, 0.6439, 0.9988], ["O", 0.1416, 0.247, 0.6032], ["O", 0.581, 0.3216, 0.6336], ["O", 0.9704, 0.7739, 0.1395], ["Ge", 0.0158, 0.2019, 0.5654], ["Ge", 0.1239, 0.2964, 0.3084], ["O", 0.2618, 0.0907, 0.064], ["Ge", 0.6803, 0.179, 0.9567], ["O", 0.2425, 0.2534, 0.3823], ["O", 0.7528, 0.7232, 0.2032], ["O", 0.4554, 0.2049, 0.1575], ["O", 0.4845, 0.4361, 0.1407], ["O", 0.8421, 0.4455, 0.8971], ["O", 0.0864, 0.1644, 0.2536], ["O", 0.0479, 0.0668, 0.8701], ["O", 0.4483, 0.0305, 0.9995], ["O", 0.6557, 0.7926, 0.4887], ["Ge", 0.8901, 0.7173, 0.2406], ["Ge", 0.0643, 0.2063, 0.8783], ["Ge", 0.9793, 0.9461, 0.8507], ["Ge", 0.9522, 0.9636, 0.534], ["O", 0.2084, 0.4894, 0.5853], ["O", 0.4365, 0.5386, 0.6184], ["Ge", 0.3272, 0.9602, 0.0292], ["Ge", 0.2738, 0.5769, 0.9169], ["O", 0.0759, 0.838, 0.8353], ["Ge", 0.53, 0.5537, 0.5141], ["O", 0.5346, 0.004, 0.4331], ["Ge", 0.9738, 0.7232, 0.4749], ["O", 0.9377, 0.5834, 0.2686], ["O", 0.312, 0.088, 0.5359], ["O", 0.9478, 0.0061, 0.1808], ["Ge", 0.3902, 0.9942, 0.4588], ["O", 0.8052, 0.212, 0.8992], ["O", 0.4032, 0.5827, 0.9738], ["Ge", 0.3756, 0.6464, 0.3358], ["O", 0.5006, 0.2183, 0.4504], ["O", 0.2952, 0.5391, 0.3768], ["O", 0.3522, 0.3908, 0.7669], ["O", 0.8313, 0.409, 0.3713], ["O", 0.3504, 0.3014, 0.5842], ["O", 0.8886, 0.922, 0.9591], ["O", 0.6374, 0.2889, 0.0364], ["Ge", 0.1696, 0.8162, 0.9386], ["O", 0.7705, 0.3662, 0.7146], ["O", 0.8757, 0.2523, 0.5651], ["O", 0.2934, 0.8806, 0.9171], ["Ge", 0.0383, 0.8955, 0.1578], ["Ge", 0.4783, 0.2362, 0.5929], ["Ge", 0.7138, 0.7029, 0.0676], ["O", 0.1184, 0.9048, 0.0409], ["O", 0.706, 0.0572, 0.0299], ["O", 0.4856, 0.657, 0.4237], ["Ge", 0.7329, 0.6979, 0.5703], ["O", 0.0906, 0.6423, 0.4568], ["O", 0.8615, 0.6515, 0.5248], ["O", 0.847, 0.1721, 0.3148], ["O", 0.3, 0.7679, 0.3505], ["Ge", 0.1729, 0.5227, 0.4486]]}, "run_times": ["r²SCAN and HSE06 on the channel's crystal in our DFT code (8 atoms): 8 s on 16 vCPUs (Intel Xeon).", "melt, quench and vibrations of the glass with PET-MAD, 6 runs (114 atoms): 2,234 to 2,953 s each on 4 vCPUs (AMD EPYC).", "r²SCAN relaxation of the glass in our DFT code, 6 runs (114 atoms): 148 to 634 s each on 16 vCPUs (AMD EPYC, Intel Xeon).", "levels of the glass in our DFT code, once with HSE06 and twice with dielectric-dependent PBE0, 6 runs (114 atoms): 408 to 4,064 s each on 16 vCPUs (AMD EPYC, Intel Xeon).", "melt and quench of the insulator on the channel with PET-MAD, 10 runs (285 atoms): 1,454 to 3,726 s each on 16 vCPUs (AMD EPYC).", "r²SCAN relaxation of the stack in our DFT code, 10 runs (381 atoms): 184 to 346 s each on 16 vCPUs (AMD EPYC)."]}